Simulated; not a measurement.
{"formula": "Nb2VMn5B2", "space_group": "P4/mbm", "property": "plasma frequency and Fermi velocity", "method": {"name": "r²SCAN", "program": "The DFT code and BoltzTraP2 26.3.1", "known_error": "In our tests on 28 metals, its plasma frequencies missed the measured ones by 13% in the median and were mostly too high, most of all in the magnets Fe and FeSn, at 1.7 and 2.6 times the measured."}, "notes": ["BoltzTraP2 interpolated the bands from 240 irreducible k-points. The sums over the Fermi surface are at 300 K, without spin–orbit coupling. The plasma frequency is Drude's, unscreened. All electrons are taken to have one mean free path λ, which isn't calculated. Correlations that make electrons heavier are left out.", "These are the figures of the magnetic order that is given, and can change much with that order.", "The remaining notes are on the crystal's structure and ground state.", "r²SCAN can give a metal moments that are too large, or that the real one lacks, and can choose the wrong order."], "structure": {"cell": {"a": 8.664, "c": 3.138}, "sites": [["Nb", "4g", 0.1709, 0.6709, 0], ["V", "2a", 0, 0, 0], ["Mn", "2c", 0, 0.5, 0.5], ["Mn", "8j", 0.0677, 0.215, 0.5], ["B", "4g", 0.3773, 0.8773, 0]], "relaxed_in": "r²SCAN", "starting_structure": "a calculated one from the Alexandria database"}, "values": {"plasma_frequency_eV": 2.8, "rms_fermi_velocity_1e5_m_per_s": 2.61, "resistivity_times_mean_free_path_1e-16_ohm_m2": 17.7, "lowest_plasma_frequency_eV": 1.94, "highest_plasma_frequency_eV": 3.99, "resistivity_times_mean_free_path_along_best_axis_1e-16_ohm_m2": 9.47, "resistivity_times_mean_free_path_along_worst_axis_1e-16_ohm_m2": 31.3, "spin_polarisation_of_current_percent": 13}, "ground_state": {"method": "r²SCAN", "program": "dft", "energy_above_hull_meV_per_atom": 109, "magnetic_order": "ferrimagnetic"}, "notes_on_the_results": {"notes": ["The plasma frequency is 1.94 eV in the ab plane and 3.99 along c, with a root mean square of 2.80.", "The resistivity times λ is 31.3 × 10⁻¹⁶ Ω m² in the ab plane and 9.47 along c, with a harmonic mean of 17.7.", "The mean plasma frequency is 2.10 eV for the majority spin and 1.84 eV for the minority spin, which add in squares. In these sums the two spins have 0.24 and 0.28 states per eV and atom, with root-mean-square velocities of 2.89 and 2.33 × 10⁵ m/s. With one relaxation time, the current's spin polarisation is 13%, in favour of the majority spin."]}, "run_times": {"this_property": ["r²SCAN single point with band energies, 5 runs (20 atoms, 352 k-points, spin-polarised): from 41 s (bands at 50 k-points) to 94 s (bands at 320 k-points) on 16 vCPUs (Intel Xeon), summing to 5.7 min.", "BoltzTraP2, band interpolation and Boltzmann transport, 3 runs (20 atoms, 23 bands): from 5 s (50 irreducible k-points) to 7 s (240 irreducible k-points) on 4 vCPUs (AMD EPYC), summing to 17 s.", "Together these used 93 vCPU-minutes."]}}